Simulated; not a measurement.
{"formula": "NH4FeBr3", "space_group": "P1", "property": "Bader charges", "method": {"name": "r²SCAN+U+rVV10 (U = 2.5 eV on Fe), with Bader's analysis of the density", "program": "our DFT code", "known_error": "In our tests on over 100 crystals, our DFT code's and VASP's mean charges of an element differed by 0.01 e in the median, and by about 0.3 e at most, in perchlorates, where our DFT code's match a calculation with all the electrons."}, "notes": ["A Bader charge is not an oxidation state: in a salt it's usually smaller, and in an alloy it also counts how the atoms share the space.", "Our own script averages the atoms' charges, and gives any maximum of the density on a bond between two like atoms of a non-metal or metalloid to those atoms.", "The remaining notes are on the crystal's structure and ground state.", "In our tests on five chlorides and bromides, the gap in r²SCAN with a U was up to 1.5 eV too narrow.", "r²SCAN+U+rVV10 can choose the wrong magnetic order, or give one to a crystal that really has none.", "With a U, an order of the d orbitals can distort a crystal far more than it really does."], "structure": {"cell": {"a": 6.373, "b": 7.269, "c": 7.359, "alpha": 60.9, "beta": 85.46, "gamma": 83.7}, "sites": [["N", "1a", 0, 0, 0], ["N", "1a", 0.4675, 0.6527, 0.7014], ["H", "1a", 0.0056, 0.1304, 0.8542], ["H", "1a", 0.1313, 0.9839, 0.0795], ["H", "1a", 0.3206, 0.6157, 0.7711], ["H", "1a", 0.4704, 0.6623, 0.5568], ["H", "1a", 0.4975, 0.796, 0.6871], ["H", "1a", 0.5767, 0.5361, 0.7935], ["H", "1a", 0.868, 0.0213, 0.0796], ["H", "1a", 0.9936, 0.8648, 0.9881], ["Fe", "1a", 0.2465, 0.326, 0.3556], ["Fe", "1a", 0.7477, 0.3227, 0.3572], ["Br", "1a", 0.0045, 0.5195, 0.0212], ["Br", "1a", 0.0393, 0.0006, 0.4798], ["Br", "1a", 0.4572, 0.6535, 0.226], ["Br", "1a", 0.4917, 0.1315, 0.684], ["Br", "1a", 0.5459, 0.185, 0.1629], ["Br", "1a", 0.9493, 0.4705, 0.5417]], "relaxed_in": "r²SCAN+U+rVV10 (U = 2.5 eV on Fe)", "starting_structure": "a calculated one from the Materials Project"}, "values": {"mean_charges_e": {"N": -1.14, "H": 0.49, "Fe": 1.23, "Br": -0.68}, "mean_basin_volumes_Å3": {"N": 16.2, "H": 3.2, "Fe": 11.6, "Br": 35.7}}, "ground_state": {"method": "r²SCAN+U+rVV10", "program": "our DFT code", "energy_above_hull_meV_per_atom": 5, "magnetic_order": "antiferromagnetic"}, "notes_on_the_results": {"notes": ["The remaining notes are on the crystal's structure and ground state.", "The crystal's relaxation began in space group P6_3 with 18 atoms in the primitive cell, and didn't keep that symmetry."]}, "run_times": {"this_property": ["Our DFT code, r²SCAN+U+rVV10 single point with Bader charges (36 atoms, 84 k-points, spin-polarised): 88 s on 16 vCPUs (AMD EPYC)."]}}